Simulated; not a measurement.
{"formula": "Rb2MnAlSe4", "space_group": "Fddd", "property": "orbital make-up of the electronic states", "method": {"name": "r²SCAN+rVV10, with Löwdin's projections of the states", "program": "our DFT code", "known_error": "In our tests on 61 crystals, our DFT code and VASP agreed within 0.05 eV on a centre and 1 point on a share nine times in ten, but another choice of orbitals often changes a share by 10 to 60% of itself, and typically moves a centre by 0.1 eV, or by 0.3 for an early metal's d and 0.7 for a metal's p."}, "notes": ["Our DFT code projects the states on free atoms' orbitals, made orthogonal by Löwdin's method, and our own script averages over energy, so counts and shares are approximate.", "A shell's centre is the mean energy of the middle 80% of its filled states, over all its element's atoms, and its marks are the means around their 10% and 90% points. Its count includes its share of the bonds, so a formally empty shell has one too.", "Energies are from the Fermi level, and states are counted down to −12 eV, or −17 for Rb 4p, Al 3p and Se 4p. A shell may have gaps between its marks, so its centre is a mean and needn't be a level. Weight in a distant band can pull a mark far out, and the centre too.", "Densities of states are of both spins, and are converged to about 5%, except beside narrow peaks and in dips. Those at the Fermi level are averaged over about 0.1 eV, so beside a steep edge they take in its tail.", "The empty d shell of Rb isn't projected on, though those of Ca, Sr and Ba are. So the other atoms' figures take in part of that weight, and can read up to about a fifth higher than they would beside one of those three.", "The rest of the states lies in shells that aren't named, such as most elements' outer s, or in no orbital, as between the atoms. Most metals' empty p shells aren't projected on, so their neighbours' counts and shares take in part of that weight.", "These states are calculated without spin–orbit coupling, which would split Rb 4p and Se 4p.", "The remaining notes are on the crystal's structure and ground state.", "Without a U, r²SCAN+rVV10 can turn an insulating sulfide or selenide with moments into a metal, as r²SCAN did GaV₄S₈ in our tests, though most such metals had no gap in HSE06 either.", "r²SCAN+rVV10 can give a metal moments that are too large, or that the real one lacks, and can choose the wrong order."], "caution": "The crystal's structure or ground state is in some doubt; see the notes after the results.", "values": {"filled_shells": {"Rb 4p": {"electrons_per_atom": 6.0, "centre_eV": -10.94, "lower_mark_eV": -11.0, "upper_mark_eV": -10.8}, "Mn 3d": {"electrons_per_atom": 5.3, "centre_eV": -2.84, "lower_mark_eV": -3.9, "upper_mark_eV": -0.9}, "Al 3p": {"electrons_per_atom": 1.8, "centre_eV": null, "lower_mark_eV": null, "upper_mark_eV": -2.4}, "Se 4p": {"electrons_per_atom": 4.8, "centre_eV": -2.24, "lower_mark_eV": -4.2, "upper_mark_eV": -0.7}}, "states_at_the_fermi_level_per_eV_per_atom": 0.28, "mean_states_per_eV_per_atom_in_ranges_from_the_fermi_level": {"−1.5 to 0 eV": 0.57, "−0.3 to 0 eV": 0.35, "0 to 0.3 eV": 0.19, "0 to 1.5 eV": 0.084}, "shares_at_the_fermi_level_percent": {"Se 4p": 73, "Mn 3d": 23, "the rest": 3}, "states_at_the_fermi_level_per_eV_per_atom_of_its_element": {"Mn 3d": 0.51, "Al 3p": 0.01, "Se 4p": 0.41}}, "structure": {"origin_choice": 2, "cell": {"a": 6.031, "b": 13.902, "c": 23.176}, "sites": [["Rb", "16g", 0.125, 0.125, 0.3043], ["Mn", "8a", 0.125, 0.125, 0.125], ["Al", "8b", 0.125, 0.125, 0.625], ["Se", "32h", 0.1197, 0.2742, 0.8209]], "relaxed_in": "r²SCAN+rVV10", "starting_structure": "a calculated one from the Alexandria database"}, "ground_state": {"method": "r²SCAN+rVV10", "program": "our DFT code", "energy_above_hull_meV_per_atom": 74, "magnetic_order": "ferromagnetic", "kind_of_order_is_decided_in_this_method": false}, "notes_on_the_results": {"notes": ["Part of Al 3p lies far down, among the s bands, which pull its lower mark down to −12.6 eV, and can pull its centre too, which comes out at −6.22 eV, so neither is given as a value.", "Within 1.5 eV of the Fermi level the density of states, per eV and atom and averaged over about 0.1 eV, is highest (1.22) at the lower end of that range. Within 1.5 eV of the Fermi level it is lowest (0.000) at +1.45 eV.", "The remaining notes are on the crystal's structure and ground state.", "The magnetic order is undecided, since the lowest states are too close to rank with confidence."]}, "run_times": {"this_property": ["Our DFT code, r²SCAN+rVV10 single point with density of states (16 atoms, 7×7×7 k-mesh, 12×12×12 k-mesh for the density of states, spin-polarised): 15 min on 16 vCPUs (Intel Xeon)."]}}